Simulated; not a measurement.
{"formula": "MgTa2Co2", "space_group": "P4/mbm", "property": "orbital make-up of the electronic states", "method": {"name": "r²SCAN, with Löwdin's projections of the states", "program": "our DFT code", "known_error": "In our tests on 61 crystals, our DFT code and VASP agreed within 0.05 eV on a centre and 1 point on a share nine times in ten, but another choice of orbitals often changes a share by 10 to 60% of itself, and typically moves a centre by 0.1 eV, or by 0.3 for an early metal's d and 0.7 for a metal's p."}, "notes": ["Our DFT code projects the states on free atoms' orbitals, made orthogonal by Löwdin's method, and our own script averages over energy, so counts and shares are approximate.", "A shell's centre is the mean energy of the middle 80% of its filled states, over all its element's atoms, and its marks are the means around their 10% and 90% points. Its count includes its share of the bonds, so a formally empty shell has one too.", "Energies are from the Fermi level, and states are counted down to −12 eV, or −17 for Ta 5d. A shell may have gaps between its marks, so its centre is a mean and needn't be a level. Weight in a distant band can pull a mark far out, and the centre too.", "Densities of states are of both spins, and are converged to about 5%, except beside narrow peaks and in dips. Those at the Fermi level are averaged over about 0.1 eV, so beside a steep edge they take in its tail.", "The rest of the states lies in shells that aren't named, such as most elements' outer s, or in no orbital, as between the atoms. Most metals' empty p shells aren't projected on, so their neighbours' counts and shares take in part of that weight.", "These states are calculated without spin–orbit coupling, which would split Ta 5d.", "The remaining notes are on the crystal's structure and ground state.", "r²SCAN puts the magnetic metals Cr, Fe and Co too low in energy beside many of their compounds, so one that has been made can seem unstable, most of all where that element is among its competing phases.", "r²SCAN can give a metal moments that are too large, or that the real one lacks, and can choose the wrong order."], "values": {"filled_shells": {"Ta 5d": {"electrons_per_atom": 4.3, "centre_eV": -2.62, "lower_mark_eV": -4.6, "upper_mark_eV": -0.6}, "Co 3d": {"electrons_per_atom": 7.8, "centre_eV": -2.3, "lower_mark_eV": -3.9, "upper_mark_eV": -1.0}}, "states_at_the_fermi_level_per_eV_per_atom": 0.36, "mean_states_per_eV_per_atom_in_ranges_from_the_fermi_level": {"−1.5 to 0 eV": 0.94, "−0.3 to 0 eV": 0.49, "0 to 0.3 eV": 0.45, "0 to 1.5 eV": 0.65}, "shares_at_the_fermi_level_percent": {"Ta 5d": 43, "Co 3d": 36, "the rest": 21}, "states_at_the_fermi_level_per_eV_per_atom_of_its_element": {"Ta 5d": 0.38, "Co 3d": 0.32}}, "structure": {"cell": {"a": 7.099, "c": 2.987}, "sites": [["Mg", "2a", 0, 0, 0], ["Ta", "4h", 0.1637, 0.6637, 0.5], ["Co", "4g", 0.37, 0.87, 0]], "relaxed_in": "r²SCAN", "starting_structure": "a calculated one from the Alexandria database"}, "ground_state": {"method": "r²SCAN", "program": "our DFT code", "energy_above_hull_meV_per_atom": 137, "magnetic_order": "antiferromagnetic"}, "notes_on_the_results": {"notes": ["Within 1.5 eV of the Fermi level the density of states, per eV and atom and averaged over about 0.1 eV, is highest (1.89) at the lower end of that range. Within 1.5 eV of the Fermi level it is lowest (0.34) at +0.05 eV."]}, "run_times": {"this_property": ["Our DFT code, r²SCAN single point with density of states (10 atoms, 300 k-points, 2,200-point k-mesh for the density of states, spin-polarised): 58 s on 16 vCPUs (AMD EPYC)."]}}